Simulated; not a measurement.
{"material": "amorphous Al₅₈Hf₂₁Nb₂₁ oxide", "family": "amorphous high-κ oxides", "design": {"base": "Al", "second": "Nb", "second_percent": 21, "third": "Hf", "third_percent": 21, "fourth": null, "fourth_percent": 0, "nitrogen": 0}, "nominal_atomic_percent": {"Al": 20.6, "Hf": 7.46, "Nb": 7.46, "O": 64.48}, "method": "One cell of this glass, which learned potentials quenched from the melt and DFT then relaxed. One cell's values scatter about the glass's. Springs kept the hot anions from pairing. So fast a quench leaves more disorder than a real glass has, and the composition may really crystallise or unmix. VASP then calculated the cells in r²SCAN+rVV10 at one k-point, without spin. A cell counts as relaxed if no force is over 0.15 eV/Å. A learned potential proposes how the ions follow a strain or a field, and directions in which it slides are pinned. That can leave one cell's modulus a fifth too high. The moduli are Voigt's averages, an upper bound. Neighbours are counted within 1.32 times the cation's usual distance to its three nearest anions, and their means are over the cations. The mean bond length averages each kind of bond's median. The formation energy is from the elements' crystals and molecules, whose runs had their own cutoff and k-meshes, with no correction. The electrons' responses are plain r²SCAN's. The spectrum is of independent electrons on a finer mesh, with the empty bands raised by HSE06's shift. Tauc's line is fitted where α is 30,000 to 200,000 per cm, and no gap is given where it ends well below the cells' lowest transitions. The index is at 633 nm, from ε∞ in a finite field, with that spectrum's dispersion.", "check_against_measurements": {"summary": "Against measurements on dense films and bulk glasses of oxides and oxynitrides, this method's mean error, and its root-mean-square error in a change, were: density 1% low and 5% (45 cases); Young's modulus 18% low and 21% (29 cases); index 1% high and 3% (34 cases); dielectric constant κ 3% low and 37% (76 cases); Tauc gap 13% low and 23% (31 cases, and 1 with no value). Over amorphous materials of all sorts, they were 1% high and 2% for 50 bond lengths, and 1% high and 13% for 53 coordination numbers. No formation energy or thermal conductivity was compared.", "properties": {"density": {"bar": "met", "least_change_taken_as_resolved": "12%"}, "Young's modulus": {"bar": "missed, with an error in a change of 21% (23% among films), against a bar of 11% and 64% for predicting no change", "least_change_taken_as_resolved": "26%"}, "refractive index": {"bar": "missed, with an error in a change of 4.1% among films, against a bar of 3.5% and 19% for predicting no change", "least_change_taken_as_resolved": "7%"}, "dielectric constant κ": {"bar": "missed, with an error in a change of 37% (45% among films), against a bar of 15% and 90% for predicting no change", "least_change_taken_as_resolved": "57%"}, "Tauc gap": {"bar": "missed, with an error in a change of 23%, against a bar of 9% and 39% for predicting no change", "least_change_taken_as_resolved": "26%"}, "mean bond length": {"bar": "missed, with an error in a change of 2.7% among films, against a bar of 2% and 22% for predicting no change", "least_change_taken_as_resolved": "4%"}, "mean coordination number": {"bar": "missed, with an error in a change of 13% (15% among films), against a bar of 10% and 69% for predicting no change", "least_change_taken_as_resolved": "17%"}}}, "atoms_in_the_cell": {"Al": 21, "Hf": 7, "Nb": 7, "O": 63}, "density_g_per_cm3": 5.203, "youngs_modulus_gpa": 151.908, "mean_coordination": 5.229, "mean_bond_length_angstrom": 1.924, "formation_energy_ev_per_atom": -3.254, "bulk_modulus_gpa": 108.804, "shear_modulus_gpa": 59.934, "failures": [], "structure_from_the_learned_potential": {"cubic_cell_side_angstrom": 10.357, "positions_angstrom": {"Al": [[8.332, 4.523, 3.064], [4.358, 5.976, 7.691], [0.635, 6.686, 3.265], [5.36, 1.577, 5.198], [4.354, 0.648, 7.946], [5.186, 7.633, 10.231], [6.455, 4.415, 5.538], [0.723, 0.095, 5.09], [3.003, 1.165, 3.193], [3.094, 8.753, 9.121], [8.525, 6.784, 4.54], [7.693, 1.778, 2.139], [2.566, 8.698, 4.693], [5.112, 3.216, 2.626], [3.608, 3.431, 6.932], [4.665, 3.28, 9.899], [1.361, 1.04, 8.317], [4.722, 0.722, 0.682], [9.612, 0.427, 9.983], [3.267, 8.736, 1.777], [8.223, 1.713, 5.101]], "Hf": [[3.203, 5.344, 1.313], [0.864, 6.959, 6.826], [0.332, 2.115, 1.85], [7.936, 6.443, 7.855], [9.63, 9.163, 2.284], [3.035, 5.3, 4.662], [7.929, 2.966, 8.332]], "Nb": [[7.023, 5.03, 0.278], [0.551, 7.618, 10.079], [0.583, 3.225, 6.492], [8.559, 10.244, 7.405], [6.471, 9.595, 3.162], [5.705, 8.43, 6.043], [1.114, 4.035, 9.471]], "O": [[2.133, 8.652, 0.295], [2.276, 3.671, 5.584], [6.702, 6.802, 9.761], [9.136, 6.636, 6.238], [1.492, 5.826, 10.193], [4.729, 1.527, 9.37], [5.92, 6.686, 6.989], [4.406, 1.851, 6.65], [2.141, 2.785, 8.062], [0.025, 3.684, 0.529], [1.667, 7.917, 8.401], [4.494, 1.969, 3.748], [9.112, 2.913, 2.815], [3.309, 0.21, 1.74], [5.151, 9.548, 7.435], [9.707, 8.018, 3.891], [9.012, 0.898, 1.252], [1.937, 5.478, 2.809], [6.677, 2.752, 4.944], [0.158, 7.319, 1.595], [6.27, 0.628, 1.676], [9.72, 7.116, 8.656], [2.557, 0.124, 4.547], [2.161, 8.166, 3.075], [7.708, 8.666, 2.151], [8.381, 4.913, 9.235], [10.257, 10.212, 8.232], [9.726, 9.115, 0.17], [9.624, 5.573, 3.663], [2.91, 6.042, 6.72], [9.968, 2.819, 8.25], [0.254, 0.329, 3.278], [7.543, 1.501, 6.827], [1.403, 6.486, 4.925], [7.659, 8.628, 7.414], [8.152, 0.908, 9.073], [4.12, 7.25, 8.884], [4.863, 8.908, 2.776], [4.268, 4.713, 3.029], [2.775, 10.332, 8.317], [8.008, 5.595, 1.651], [5.095, 4.912, 0.441], [6.644, 3.211, 9.827], [7.061, 8.072, 4.675], [7.337, 4.473, 7.068], [4.694, 4.468, 5.744], [0.819, 1.306, 10.112], [6.834, 3.408, 2.23], [0.688, 4.917, 7.585], [1.186, 8.842, 5.839], [1.93, 2.475, 2.831], [7.755, 0.801, 3.641], [4.433, 4.27, 8.299], [4.521, 2.489, 1.179], [9.279, 0.21, 5.652], [2.791, 3.769, 10.323], [4.084, 7.93, 5.245], [4.65, 9.334, 10.237], [7.296, 5.357, 4.346], [9.441, 3.005, 5.472], [4.064, 7.14, 1.198], [5.806, 10.233, 5.053], [1.045, 1.348, 6.432]]}}, "structure_relaxed_by_dft": {"cubic_cell_side_angstrom": 10.35, "positions_angstrom": {"Al": [[8.329, 4.526, 3.058], [4.355, 5.974, 7.694], [0.64, 6.689, 3.267], [5.356, 1.567, 5.19], [4.339, 0.65, 7.939], [5.178, 7.629, 10.228], [6.453, 4.406, 5.524], [0.723, 0.089, 5.094], [2.994, 1.17, 3.196], [3.081, 8.751, 9.124], [8.525, 6.783, 4.536], [7.683, 1.774, 2.138], [2.577, 8.69, 4.703], [5.111, 3.22, 2.63], [3.61, 3.439, 6.912], [4.662, 3.28, 9.893], [1.348, 1.048, 8.299], [4.713, 0.725, 0.686], [9.603, 0.439, 9.97], [3.261, 8.726, 1.787], [8.23, 1.716, 5.087]], "Hf": [[3.194, 5.332, 1.308], [0.865, 6.948, 6.832], [0.328, 2.119, 1.853], [7.93, 6.421, 7.849], [9.63, 9.163, 2.284], [3.054, 5.342, 4.659], [7.932, 2.966, 8.325]], "Nb": [[7.014, 5.019, 0.276], [0.549, 7.608, 10.084], [0.596, 3.237, 6.478], [8.535, 10.238, 7.397], [6.474, 9.576, 3.153], [5.71, 8.413, 6.049], [1.113, 4.02, 9.469]], "O": [[2.136, 8.639, 0.311], [2.282, 3.691, 5.58], [6.689, 6.793, 9.752], [9.128, 6.626, 6.235], [1.509, 5.819, 10.182], [4.711, 1.527, 9.364], [5.914, 6.667, 6.984], [4.405, 1.851, 6.641], [2.139, 2.789, 8.039], [0.015, 3.698, 0.543], [1.652, 7.923, 8.406], [4.488, 1.97, 3.746], [9.101, 2.909, 2.83], [3.307, 0.209, 1.75], [5.136, 9.547, 7.417], [9.707, 8.023, 3.894], [9.0, 0.908, 1.242], [1.943, 5.484, 2.816], [6.674, 2.741, 4.926], [0.157, 7.314, 1.602], [6.257, 0.628, 1.687], [9.7, 7.097, 8.669], [2.566, 0.123, 4.554], [2.152, 8.166, 3.087], [7.709, 8.653, 2.131], [8.383, 4.888, 9.23], [10.238, 10.217, 8.215], [9.747, 9.13, 0.173], [9.622, 5.575, 3.653], [2.901, 6.043, 6.731], [9.973, 2.805, 8.241], [0.271, 0.337, 3.276], [7.539, 1.504, 6.812], [1.391, 6.474, 4.931], [7.63, 8.608, 7.399], [8.136, 0.915, 9.064], [4.115, 7.255, 8.877], [4.864, 8.881, 2.773], [4.275, 4.718, 3.027], [2.761, 10.33, 8.316], [8.014, 5.588, 1.64], [5.084, 4.911, 0.434], [6.633, 3.205, 9.813], [7.068, 8.068, 4.677], [7.336, 4.457, 7.051], [4.697, 4.474, 5.742], [0.819, 1.324, 10.096], [6.831, 3.41, 2.218], [0.681, 4.913, 7.595], [1.193, 8.832, 5.843], [1.929, 2.487, 2.832], [7.772, 0.779, 3.633], [4.422, 4.268, 8.295], [4.526, 2.494, 1.181], [9.272, 0.21, 5.649], [2.787, 3.74, 10.321], [4.089, 7.887, 5.238], [4.646, 9.335, 10.23], [7.293, 5.357, 4.343], [9.445, 3.007, 5.463], [4.055, 7.133, 1.197], [5.805, 10.216, 5.041], [1.046, 1.352, 6.422]]}}, "run_times": ["melt and quench on the learned potential PET-MAD-S 1.6 (with VASP's single points, to correct its pressure), 6 runs (98 to 101 atoms): 7,113 to 9,075 s each on 4 vCPUs (AMD EPYC).", "r²SCAN+rVV10 relaxation in VASP, 6 runs (98 to 101 atoms): 276 to 491 s each on 16 vCPUs (AMD EPYC).", "r²SCAN response to a field in VASP, 4 runs (99 to 101 atoms): 749 to 2,334 s each on 16 vCPUs (AMD EPYC, Intel Xeon).", "r²SCAN+rVV10 force constants in VASP, 4 runs (99 to 101 atoms): 517 to 955 s each on 16 vCPUs (AMD EPYC).", "r²SCAN+rVV10 elastic constants in VASP, 6 runs (98 to 101 atoms): 700 to 1,748 s each on 16 vCPUs (AMD EPYC, Intel Xeon).", "HSE06 levels in VASP, 4 runs (99 to 101 atoms): 180 to 230 s each on 16 vCPUs (AMD EPYC).", "r²SCAN optical spectrum in VASP, 4 runs (99 to 101 atoms): 429 to 839 s each on 16 vCPUs (AMD EPYC, Intel Xeon)."]}